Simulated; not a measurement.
{"what": "The passage of one Ti atom through monolayer 1T-PtS₂ with two S vacancies, one in each face and as close as they can be.", "series": ["Metals through monolayer 1T-PtS₂ with two S vacancies, one in each face and as close as they can be (the metal changes)", "Ti through openings in monolayer 1T-PtS₂ (the opening changes)", "Ti through sheets with two chalcogen vacancies, one in each face and as close as they can be (the sheet changes)"], "method": "Plane-wave PAW DFT in our DFT code, with a smooth cutoff about 570 eV, Gaussian smearing of 0.01 eV, a dipole correction and a search for lower electronic states at each minimum and top. Structures, and every value that names no other method, are from r²SCAN+rVV10 on Γ alone, at its own lattice constant. The values of HSE06+rVV10, rev-vdW-DF2, RPBE are single points at those structures, and not their own minima or saddles. HSE06's rVV10 has our DFT code's own fitted damping. RPBE has no dispersion. Each value under energies includes the change that r²SCAN+rVV10 gave on a Γ-centred 3×3 k-mesh. The periodic cell is neutral, with one guest, and the sheet free-standing, with no substrate, metal film or field. Energies are static, with no zero-point or thermal terms, and with collinear spin and no spin–orbit coupling.", "search": "The learned potential PET-MAD-S 1.6 proposed the structures: it dropped the atom on up to ten spots of each face (or of one, where they're alike) and put it at 16 random places in the sheet, all within 3.3 Å of the defect's middle, and relaxed 14 ways through, of which 1 had its minima relaxed in DFT. The minima and tops given here were then relaxed in r²SCAN+rVV10, with every atom free and the cell fixed, the tops by a climbing elastic band. The atom was also dropped into the widest channel, and straight over the potential's best landing, in r²SCAN+rVV10 itself. The path is the lowest over all those hops, which may be joined through copies by symmetry. Hops that looked far lower than the highest weren't climbed. No path was tried on which the atom stays behind in place of one of the sheet's, so a lower route may exist. The landings and the path were chosen on the coarser k-mesh. In choosing the deepest minimum, one more within 0.15 eV of the lowest was also compared on the finer one.", "lab_check": "The barriers are unchecked, as we found no measured one for a metal's passage through a known opening. Against related measurements, mostly on supported sheets or bulk crystals, r²SCAN+rVV10 missed two of our marks. Taking a top under the free atom's energy plus 0.3 eV as passable, it gave 4 of 5 reported outcomes (3 of them inferred with DFT's help), but not the only one that was blocked, Au at bilayer silica. For K on graphene it gave a binding 46% (0.46 eV) stronger, and a height just over 7% lower, than those on graphite, against marks of 25% and 7%. It met our marks on 6 bond lengths in graphene's holes (1.2% off on average; 4 are EXAFS fits of N-doped carbon powders) and on adatoms' sites and magnetism (5 of 6 right, but not Co's site).", "known_errors": "The search can miss a lower path or minimum. A second one, with other random starts and twice the effort, moved 5 of 58 random cases' barriers by over 0.1 eV: one down by 0.4 eV (53%), and four up by 8 to 14%. Another learned potential led DFT to a barrier over 0.1 eV lower in 2 of 27 (by 4 to 5%), and to such a deeper minimum in 1 of 28 (by 7% of its binding). Cells about twice as large moved 10 barriers by 0.05 eV on average (1.5% of their mean, but 45% of the smallest), and their binding energies by up to 7%, though the cases that depend most on the k-mesh weren't among them. In 4 cases VASP, on the same structures, differed by up to 0.02 eV in the barrier (at most 8%) and up to 0.13 eV in the binding energy (29% of that one).", "definitions": "A minimum counts if the guest has pulled none of the sheet's atoms from its place and lies within 4.1 Å of the defect's axis, or else only where no other was found. A landing is the lowest such one that an atom dropped from that side relaxed into, which can lie within the sheet, or at which the proposed paths stopped at over 1.8 Å from the middle on that side, if the way from there has the same top. A barrier is the path's top over that landing, so it leaves out the energy to get away again afterwards. The binding energy is the free atom's and the empty sheet's, less that of the deepest minimum that counts, which needn't lie on the path. A height is over the sheet's middle plane, as that lies about the atom. The solid metal is hcp Ti.", "doubts": ["Some of these results are doubtful; see the notes after them."], "empty_sheet": {"cell": "Pt16S30", "unstrained_lattice_constant_A": 3.524, "faces_are_alike": true, "widest_straight_channel_radius_to_the_nuclei_A": 1.9, "cell_moment_muB": {"r²SCAN+rVV10": 0.0, "HSE06+rVV10": 0.0, "rev-vdW-DF2": 0.0, "RPBE": 0.0}, "highest_filled_and_lowest_empty_level_from_the_upper_vacuum_eV": {"r²SCAN+rVV10": [-6.14, -5.29], "HSE06+rVV10": [-6.33, -5.17]}, "about": "This is the lowest form that was found from starts near the plain cut. One whose atoms have hopped to other sites could be lower.", "largest_move_as_the_opening_relaxed_A": 0.17}, "free_atom_moment_muB": {"r²SCAN+rVV10": 4.0, "HSE06+rVV10": 2.0, "rev-vdW-DF2": 3.47, "RPBE": 3.67}, "outcome": "A trap lies on the path, out of which the atom has to climb about 2.3 eV in r²SCAN+rVV10, more than the barrier from above.", "energies": {"barrier_from_above_eV": {"r²SCAN+rVV10": 0.34, "HSE06+rVV10": 0.39, "rev-vdW-DF2": 0.3, "RPBE": 0.26}, "binding_energy_eV": {"r²SCAN+rVV10": 6.28, "HSE06+rVV10": 6.0, "rev-vdW-DF2": 6.46, "RPBE": 5.67}, "top_over_the_free_atom_eV": {"r²SCAN+rVV10": -5.81, "HSE06+rVV10": -5.55, "rev-vdW-DF2": -5.99, "RPBE": -5.16}, "top_over_the_deepest_minimum_eV": {"r²SCAN+rVV10": 0.47, "HSE06+rVV10": 0.45, "rev-vdW-DF2": 0.47, "RPBE": 0.51}, "deepest_minimum_over_the_solid_metal_eV": {"r²SCAN+rVV10": -1.4}, "top_over_the_solid_metal_eV": {"r²SCAN+rVV10": -0.94}}, "agreement": {"barrier_from_above": "The 4 functionals span 0.13 eV (38% of r²SCAN+rVV10's value), and agree on the sign.", "binding_energy": "The 4 functionals span 0.79 eV (13% of r²SCAN+rVV10's value), and agree on the sign.", "top_over_the_free_atom": "The 4 functionals span 0.83 eV (14% of r²SCAN+rVV10's value), and agree on the sign."}, "landing_from_above": {"height_A": 1.26, "nearest_neighbours_A": {"Pt": [2.36, 2.36, 2.39]}, "guest_hirshfeld_moment_muB": 0.0, "guest_bader_charge_e": 1.51, "largest_move_of_a_sheet_atom_A": 0.26, "cell_moment_muB": {"r²SCAN+rVV10": 0.0, "HSE06+rVV10": 0.0, "rev-vdW-DF2": 0.0, "RPBE": 0.0}, "highest_filled_and_lowest_empty_level_from_the_upper_vacuum_eV": {"r²SCAN+rVV10": [-5.84, -4.57], "HSE06+rVV10": [-6.13, -4.4]}}, "deepest_minimum": {"height_A": 0.76, "nearest_neighbours_A": {"S": [2.29, 2.38, 2.85], "Pt": [2.31, 2.61, 3.09, 3.15]}, "guest_hirshfeld_moment_muB": 0.15, "guest_bader_charge_e": 1.68, "sheet_bonds_opened": ["Pt–S from 2.41 to 4.01 Å", "Pt–S from 2.35 to 3.01 Å"], "sheet_bonds_made": ["Pt–Pt from 3.39 to 2.67 Å"], "largest_move_of_a_sheet_atom_A": 1.37, "cell_moment_muB": {"r²SCAN+rVV10": 0.0, "HSE06+rVV10": 0.0, "rev-vdW-DF2": 0.0, "RPBE": 0.0}, "about_the_moments": "On the finer k-mesh r²SCAN+rVV10 gives the cell 2.0 μB, so these moments, and the splitting of any levels, come partly from the coarser one.", "highest_filled_and_lowest_empty_level_from_the_upper_vacuum_eV": {"r²SCAN+rVV10": [-5.65, -5.21], "HSE06+rVV10": [-6.01, -5.01]}}, "top_of_the_path": {"height_A": 1.22, "nearest_neighbours_A": {"Pt": [2.31, 2.38, 2.47]}, "guest_hirshfeld_moment_muB": 0.0, "guest_bader_charge_e": 1.56, "sheet_bonds_opened": ["Pt–S from 2.41 to 3.03 Å"], "largest_move_of_a_sheet_atom_A": 0.5, "cell_moment_muB": {"r²SCAN+rVV10": 0.0, "HSE06+rVV10": 0.0, "rev-vdW-DF2": 0.0, "RPBE": 0.0}, "highest_filled_and_lowest_empty_level_from_the_upper_vacuum_eV": {"r²SCAN+rVV10": [-5.76, -5.07], "HSE06+rVV10": [-6.13, -4.96]}, "energy_of_bending_the_sheet_alone_eV": 1.47}, "lower_minimum_with_an_atom_of_the_sheet_out_of_its_place": {"under_the_deepest_that_counts_eV": 1.84, "height_A": 0.04, "from_the_axis_A": 2.19, "nearest_neighbours_A": {"S": [2.29, 2.39, 2.4, 2.42], "Pt": [2.4, 3.15]}, "sheet_bonds_opened": ["Pt–S from 2.41 to 4.75 Å", "Pt–S from 2.41 to 3.50 Å", "Pt–S from 2.35 to 3.15 Å", "Pt–S from 2.35 to 3.29 Å"], "sheet_bonds_made": ["Pt–Pt from 3.18 to 2.57 Å", "Pt–Pt from 3.39 to 2.57 Å"]}, "path": {"about": "From above to below, in r²SCAN+rVV10, without the finer mesh. Energies count from the landing from above, and the images' include the smearing's entropy.", "steps": [{"minimum_eV": 0.0, "height_A": 1.26, "nearest_neighbours_A": {"Pt": [2.36, 2.36, 2.39]}}, {"hop": "climbed", "top_eV": 0.49, "images_height_A": [1.26, 1.22, 1.09, 0.91, 0.76], "images_eV": [0.0, 0.49, 0.24, 0.14, 0.01], "images_cell_moment_muB": [0.0, 0.0, 0.0, 0.0, 0.0]}, {"minimum_eV": 0.01, "height_A": 0.76, "nearest_neighbours_A": {"S": [2.29, 2.38, 2.85], "Pt": [2.31, 2.61, 3.09, 3.15]}}, {"hop": "climbed", "top_eV": 0.02, "images_height_A": [0.76, 0.78, 0.71, 0.47, 0.22, 0.04], "images_eV": [0.01, 0.02, -0.67, -1.27, -1.69, -1.84], "images_cell_moment_muB": [0.0, 0.0, 0.0, 0.0, 0.0, 0.0]}, {"minimum_eV": -1.84, "height_A": 0.04, "nearest_neighbours_A": {"S": [2.29, 2.39, 2.4, 2.42], "Pt": [2.4, 3.15]}}, {"hop": "climbed", "top_eV": -0.77, "images_height_A": [0.04, 0.23, 0.32, 0.34, 0.38, 0.24, 0.06, -0.08, -0.04], "images_eV": [-1.84, -1.66, -1.21, -1.23, -1.23, -1.0, -0.77, -1.52, -1.84], "images_cell_moment_muB": [0, 0, 0, 0, 0, 0, 0, 0, 0]}, {"minimum_eV": -1.84, "height_A": -0.04, "nearest_neighbours_A": {"S": [2.29, 2.39, 2.4, 2.42], "Pt": [2.4, 3.15]}}, {"hop": "climbed", "top_eV": 0.02, "images_height_A": [-0.04, -0.17, -0.32, -0.56, -0.73, -0.79, -0.76], "images_eV": [-1.84, -1.77, -1.52, -1.04, -0.55, 0.02, 0.01], "images_cell_moment_muB": [0.0, 0.0, 0.0, 0.0, 0.0, 0.0, 0.0]}, {"minimum_eV": 0.01, "height_A": -0.76, "nearest_neighbours_A": {"S": [2.29, 2.38, 2.85], "Pt": [2.31, 2.61, 3.09, 3.15]}}, {"hop": "a copy of another by symmetry", "top_eV": 0.49, "images_height_A": [-0.76, -0.91, -1.09, -1.22, -1.26], "images_eV": [0.01, 0.14, 0.24, 0.49, 0.0], "images_cell_moment_muB": [0.0, 0.0, 0.0, 0.0, 0.0]}, {"minimum_eV": 0.0, "height_A": -1.26, "nearest_neighbours_A": {"Pt": [2.36, 2.36, 2.39]}}], "crosses_this_far_from_the_axis_A": 2.2}, "structures": {"about": "Cartesian positions in Å, from r²SCAN+rVV10, of the guest and of 24 of the sheet's atoms about its way.", "cell": [[14.094, 0.0, 0.0], [-7.047, 12.206, 0.0], [0.0, 0.0, 16.0]], "empty": ["Pt -0.80 1.38 0.00", "Pt -2.62 4.54 0.00", "S -0.84 3.47 1.19", "S -2.58 2.47 -1.19", "Pt 2.62 -4.54 0.00", "Pt 0.80 -1.38 0.00", "S 2.58 -2.47 1.19", "S 0.84 -3.47 -1.19", "Pt 2.59 1.50 -0.08", "S 4.33 0.50 1.22", "S 2.55 -0.49 -1.29", "Pt 0.87 4.53 -0.05", "S 2.60 3.50 1.22", "S 0.85 2.45 -1.29", "S -0.89 5.57 -1.29", "Pt 4.35 -1.51 -0.05", "S 4.42 2.55 -1.22", "Pt -4.35 1.51 0.05", "S -2.55 0.49 1.29", "S -4.33 -0.50 -1.22", "Pt -0.87 -4.53 0.05", "Pt -2.59 -1.50 0.08", "S -0.85 -2.45 1.29", "S -2.60 -3.50 -1.22"], "landing_from_above": ["Ti 0.94 0.54 1.27", "Pt -0.89 1.44 0.06", "Pt -2.64 4.56 0.00", "S -0.88 3.53 1.21", "S -2.77 2.59 -1.32", "Pt 2.63 -4.57 0.00", "Pt 0.80 -1.49 0.06", "S 2.62 -2.53 1.21", "S 0.85 -3.69 -1.32", "Pt 2.66 1.54 -0.05", "S 4.38 0.51 1.23", "S 2.54 -0.50 -1.24", "Pt 0.87 4.55 -0.03", "S 2.63 3.54 1.23", "S 0.84 2.45 -1.24", "S -0.89 5.58 -1.27", "Pt 4.37 -1.52 -0.03", "S 4.59 2.65 -1.35", "Pt -4.39 1.52 0.04", "S -2.62 0.50 1.30", "S -4.34 -0.50 -1.21", "Pt -0.88 -4.57 0.04", "Pt -2.60 -1.50 0.09", "S -0.88 -2.52 1.30", "S -2.60 -3.51 -1.21"], "deepest_minimum": ["Ti 0.07 1.61 0.62", "Pt -1.20 0.46 -0.94", "Pt -2.59 4.53 0.03", "S -0.81 3.66 1.46", "S -2.69 2.49 -1.35", "Pt 2.63 -4.55 -0.03", "Pt 0.75 -1.34 0.00", "S 2.55 -2.48 1.18", "S 0.86 -3.57 -1.27", "Pt 2.61 1.56 0.02", "S 4.34 0.54 1.24", "S 2.53 -0.42 -1.22", "Pt 0.91 4.60 0.05", "S 2.68 3.58 1.30", "S 0.92 2.57 -1.29", "S -0.85 5.58 -1.22", "Pt 4.34 -1.49 -0.02", "S 4.57 2.64 -1.29", "Pt -4.37 1.53 0.05", "S -2.50 0.55 1.23", "S -4.38 -0.51 -1.19", "Pt -0.86 -4.53 0.03", "Pt -2.64 -1.52 0.12", "S -0.85 -2.47 1.28", "S -2.62 -3.50 -1.19"], "top_of_the_path": ["Ti 0.73 0.95 1.17", "Pt -0.94 1.14 -0.41", "Pt -2.61 4.53 0.06", "S -0.78 3.59 1.36", "S -2.72 2.60 -1.31", "Pt 2.63 -4.55 0.06", "Pt 0.78 -1.33 0.20", "S 2.56 -2.49 1.25", "S 0.87 -3.63 -1.26", "Pt 2.68 1.57 -0.06", "S 4.39 0.55 1.24", "S 2.52 -0.49 -1.16", "Pt 0.88 4.53 -0.05", "S 2.64 3.56 1.22", "S 0.89 2.45 -1.35", "S -0.90 5.56 -1.24", "Pt 4.36 -1.51 0.02", "S 4.61 2.65 -1.36", "Pt -4.41 1.53 -0.01", "S -2.55 0.50 1.11", "S -4.40 -0.51 -1.27", "Pt -0.87 -4.53 0.07", "Pt -2.67 -1.53 0.04", "S -0.93 -2.47 1.32", "S -2.60 -3.54 -1.24"]}, "notes_on_the_results": {"doubts": ["The finer k-mesh moved r²SCAN+rVV10's barrier from 0.49 to 0.34 eV, so it probably depends on the cell's size too."]}, "run_times": ["relaxation with r²SCAN+rVV10 in our DFT code (3 atoms): 8 s on 8 vCPUs (AMD EPYC).", "starting structures, relaxed by the learned potential PET-MAD-S 1.6 (46 atoms): 41 s on 4 vCPUs (AMD EPYC).", "r²SCAN+rVV10 relaxations in our DFT code, with searches for lower electronic states, 23 runs (46 to 47 atoms): 76 to 836 s each on 16 vCPUs (AMD EPYC, Intel Xeon, Intel Xeon 6975P-C).", "a search for resting places and paths, by the learned potential PET-MAD-S 1.6 (47 atoms): 835 s on 8 vCPUs (AMD EPYC).", "r²SCAN+rVV10 climbing elastic band in our DFT code, with a search for lower electronic states at its top, 4 runs (47 atoms): 533 to 1,616 s each on 16 vCPUs (AMD EPYC, Intel Xeon).", "single points in our DFT code, with searches for lower electronic states, by r²SCAN+rVV10, rev-vdW-DF2, RPBE, 5 runs (1 to 47 atoms): 300 to 735 s each on 16 vCPUs (AMD EPYC).", "HSE06+rVV10 single point in our DFT code, started from r²SCAN+rVV10's, with searches for lower electronic states, 4 runs (1 to 47 atoms): 21 to 42 s each on one H200.", "HSE06+rVV10 single point in our DFT code, started from r²SCAN+rVV10's, with searches for lower electronic states (47 atoms): 54 s on one H100.", "single points in our DFT code, with searches for lower electronic states, by r²SCAN+rVV10 (46 atoms): 176 s on 16 vCPUs (AMD EPYC).", "r²SCAN+rVV10 single points of the free atom in our DFT code, from 2 starts of its spin, with searches for lower electronic states (1 atoms): 139 s on 8 vCPUs (AMD EPYC).", "rev-vdW-DF2 single points of the free atom in our DFT code, from 2 starts of its spin, with searches for lower electronic states (1 atoms): 98 s on 8 vCPUs (AMD EPYC).", "RPBE single points of the free atom in our DFT code, from 2 starts of its spin, with searches for lower electronic states (1 atoms): 67 s on 8 vCPUs (AMD EPYC).", "HSE06+rVV10 single points of the free atom in our DFT code, from 2 starts of its spin, with searches for lower electronic states (1 atoms): 288 s on 8 vCPUs (AMD EPYC).", "r²SCAN+rVV10 relaxation of the solid metal in our DFT code (2 atoms): 13 s on 8 vCPUs (AMD EPYC)."]}